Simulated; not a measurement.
{"formula": "Cs2Hg3I8", "space_group": "Cm", "property": "relaxed structure and ground state", "method": {"name": "RPBE", "program": "dft", "in_general": "The crystal is relaxed with density functional theory in a plane-wave PAW code, using RPBE, a GGA functional, with spin. DFT starts from a learned potential's guess (PET-MAD or PET-OMat) where that lies near the starting structure, and from the starting structure too where the guess goes far. A few collinear magnetic orders are tried wherever a moment survives, and the relaxation keeps the starting symmetry unless such an order lowers it. All this is at 0 K, for perfectly ordered crystals, without zero-point energy, spin–orbit coupling, a Hubbard U or long-range dispersion forces.", "caveats": ["Spin–orbit coupling, which is left out, may narrow this gap. In our tests on 207 iodides, pooled over methods from PBE and r²SCAN to hybrids and G₀W₀, it took 0.2 eV off the gap in the median, and up to 0.5."]}, "structure": {"cell": {"a": 8.076, "b": 23.973, "c": 9.045, "beta": 110.69}, "sites": [["Cs", "4b", 0, 0.1414, 0], ["Hg", "2a", 0.1063, 0, 0.4878], ["Hg", "4b", 0.3266, 0.1904, 0.6288], ["I", "2a", 0.1558, 0, 0.8022], ["I", "2a", 0.8509, 0, 0.1928], ["I", "4b", -0.017, 0.3141, 0.9607], ["I", "4b", 0.4322, 0.2969, 0.5212], ["I", "4b", 0.3664, 0.0974, 0.4483]], "relaxed_in": "RPBE", "starting_structure": "a calculated one from the Materials Project", "before_relaxation": {"space_group": "Cm", "cell": {"a": 7.494, "b": 22.362, "c": 7.89, "beta": 109.2}, "sites": [["Cs", "4b", 0, 0.1328, 0], ["Hg", "2a", 0.2146, 0, 0.5385], ["Hg", "4b", 0.3611, 0.1924, 0.6295], ["I", "2a", 0.3013, 0, 0.9017], ["I", "2a", 0.8767, 0, 0.2675], ["I", "4b", 0.0023, 0.3075, 0.9974], ["I", "4b", 0.451, 0.306, 0.4931], ["I", "4b", 0.4538, 0.0957, 0.4472]]}}, "values": {"volume_Å3_per_atom": 63.01, "density_g_per_cm3": 3.82, "formation_energy_eV_per_atom": -0.703, "band_gap_eV": 1.98, "least_direct_gap_eV": 1.98, "magnetic_order": "none"}, "notes_on_the_results": {"notes": ["Relaxed Cs₂Hg₃I₈: space group Cm, 13 atoms in the primitive cell, 63.01 Å³ per atom, 3.82 g/cm³", "Neighbours: Cs has 7 I at 4.15 to 4.42 Å [1 more I at 5.15 Å]. Hg1 has 4 I (1 at 2.73, 1 at 2.74 and 2 at 3.24 Å, the nearest two 143° apart) [HgI₄, with angles of 92, 101, 105 and 143°]. Hg2 has 4 I at 2.82 to 3.00 Å [HgI₄ tetrahedron, angles 102 to 119°]. I1 and I2 have 1 Hg at 2.73 to 2.74 Å and 2 Cs at 4.18 to 4.23 Å. I3 has 1 Hg at 2.82 Å and 3 Cs (1 at 4.15, 1 at 4.18 and 1 at 4.20 Å). I4 has 2 Hg at 2.96 and 3.00 Å (112° apart) and 1 Cs at 4.42 Å. I5 has 2 Hg at 2.85 and 3.24 Å (107° apart) and 1 Cs at 4.22 Å.", "DFT ends in this structure from a learned potential's guess, which lay near the starting structure.", "Formation energy: −0.703 eV per atom, from bcc Cs (space group Im-3m), fcc Hg (space group Fm-3m, not its usual form) and solid I₂ (space group Cmce).", "Magnetism: no moments survive from a start with parallel spins.", "Band gap (RPBE): 1.98 eV, direct, at Γ. Spin–orbit coupling, which is left out, may narrow this gap. In our tests on 207 iodides, pooled over methods from PBE and r²SCAN to hybrids and G₀W₀, it took 0.2 eV off the gap in the median, and up to 0.5."]}, "run_times": {"this_calculation": ["RPBE single point (13 atoms, 15 k-points, spin-polarised): 19 s on 4 vCPUs (AMD EPYC).", "RPBE relaxation, 2 runs (13 atoms): 22 s (12 k-points, 2 steps) and 68 s (15 k-points, 12 steps) on 4 vCPUs (AMD EPYC).", "RPBE relaxation (13 atoms, 48 k-points, 2 steps): 15 s on 16 vCPUs (AMD EPYC).", "RPBE single point with band energies (13 atoms, 12 k-points, bands at 62 k-points): 28 s on 16 vCPUs (AMD EPYC).", "RPBE single point with band energies (13 atoms, 12 k-points, bands at 5 k-points): 18 s on 4 vCPUs (AMD EPYC).", "Together these used 20 vCPU-minutes."]}}